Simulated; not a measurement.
{"formula": "CaMg2In", "space_group": "Pmmn", "property": "electric field gradients and quadrupole couplings", "method": {"name": "r²SCAN", "program": "dft", "known_error": "In our tests on 74 crystals, 83 quadrupole couplings of various elements lay typically 10% from the measured ones, and within 25% four times in five, though small ones can be far off."}, "notes": ["The gradients are for atoms at rest. Vzz is the tensor's principal value of largest size. A coupling is the size of eQVzz/h, for the isotope's tabulated quadrupole moment Q (Stone, IAEA, INDC(NDS)-0833, 2021).", "Spin–orbit coupling is left out, which can move the gradients at and beside In. In our tests it moved some heavy elements' by next to nothing, and Bi's in Bi₂Se₃ by over half."], "caution": "Some of these results are doubtful; see the notes after them.", "structure": {"origin_choice": 2, "cell": {"a": 4.897, "b": 6.227, "c": 6.94}, "sites": [["Ca", "2a", 0.25, 0.25, 0.0811], ["Mg", "4e", 0.25, 0.5009, 0.6304], ["In", "2b", 0.25, 0.75, 0.2468]], "relaxed_in": "r²SCAN", "starting_structure": "a calculated one from the Alexandria database"}, "values": {"sites": {"Ca": {"Vzz_1e21_V_per_m2": 0.37, "asymmetry": 0.17, "isotope": "43Ca", "quadrupole_coupling_size_MHz": 0.365, "highest_NQR_line_MHz": 0.078}, "Mg": {"Vzz_1e21_V_per_m2": 0.81, "asymmetry": 0.01, "isotope": "25Mg", "quadrupole_coupling_size_MHz": 3.91, "highest_NQR_line_MHz": 1.17}, "In": {"Vzz_1e21_V_per_m2": 6.75, "asymmetry": 0.14, "Vzz_axis": "along c", "isotope": "115In", "quadrupole_coupling_size_MHz": 126, "highest_NQR_line_MHz": 21.0}}}, "ground_state": {"method": "r²SCAN", "program": "dft", "energy_above_hull_meV_per_atom": 29, "magnetic_order": "none"}, "notes_on_the_results": {"notes": ["By Löwdin's projections, In's p orbital along the axis of Vzz holds 1.16 electrons, and the two across it 1.24 each on average. These counts move charge from anions to cations, so they compare only between sites with like neighbours, and to about 0.03 electron. In our tests an imbalance of under 0.2 electron followed the gradient poorly.", "At Ca and Mg, a coarser mesh of k-points may change the gradient by up to a quarter, or by 0.04 × 10²¹ V/m² where it is small."]}, "run_times": {"this_property": ["r²SCAN single point with electric field gradients, 2 runs (8 atoms): 9 s (880 k-points) and 14 s (1,848 k-points) on 16 vCPUs (AMD EPYC).", "r²SCAN single point (8 atoms, 420 k-points): 22 s on 4 vCPUs (AMD EPYC).", "Together these used 7.6 vCPU-minutes."]}}